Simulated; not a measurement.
{"property": "core-level binding energies and their shifts (XPS)", "surface": "bare InP(110)", "species": "HCOOH (formic acid), adsorbed whole. 1 of its O is bonded to 1 In of the surface.", "structure_from": "r²SCAN+rVV10 in our DFT code relaxed it, after a search with a learned potential. It's the lowest structure found in which the adsorbate stays whole, and its reactions, which may lead lower, weren't searched for. In that functional it lies at -0.99 eV from the clean slab and the free adsorbate.", "series": ["Core levels after adsorption of HCOOH on the bare (110) faces of zinc-blende semiconductors, changing the compound"], "slab": "The slab was cut from the bulk crystal, with 5 atomic layers and a bare, relaxed back. The lowest 2 are held. Here its cell has 30 In, 30 P, 2 O, C and 2 H in all, on 1.47 nm², which makes 0.68 of the added species per nm².", "definition": "A binding energy is the energy that takes one electron out of that atom's core shell, with the other electrons relaxed and the nuclei held, as in the main line of an X-ray photoelectron spectrum (XPS). It counts from the clean face's vacuum level, with the substrate's own lines held where they are on the clean face, as spectra are aligned in practice. A measured spectrum counts from the sample's Fermi level, and so lies several eV lower, so it's the distances between the lines here, the substrate's included, that compare with one. A shift is this line less the other, so that a positive one is a higher binding energy. Its initial-state part is the change in the depth of the shell's Kohn–Sham level without a hole, and its final-state part is the rest, which is negative where the hole is better screened. Satellites, multiplets and vibrations are left out.", "method": "Plane-wave PAW DFT in VASP 6.6.1, in r²SCAN, HSE06 and PBEsol, all on that one structure, with a cutoff of 450 eV, real-space projectors, Gaussian smearing of 0.05 eV, a shifted 2×2 mesh, and the Coulomb kernel cut off across the vacuum. The PAW files are In_d, P_GW, O, C and H. Each energy is the difference of two self-consistent total energies, with and without the hole (ΔSCF). The hole is spherical and has no spin, and the rest of the core is frozen. The runs have no spin. The electron leaves the slab. Our own classical correction turns the thin slab, with a hole in every cell, into a thick solid with one hole. It treats the hole as a charge in a layered dielectric (after Komsa and Pasquarello, Phys. Rev. Lett. 110, 095505, 2013), whose permittivity is the slab's own answer to a field in r²SCAN. With a hole the bands' fillings are held, with few or no empty bands, so VASP's warnings of too few bands and of their order are expected. The energy is minimised until a step gains under 3 meV, or for at most 16 steps (twice, if those still gain over 30), in PBEsol from the ground state's orbitals, and then in each other functional from the last one's. That aims at the state which grows out of the ground state, though where the hole pulls an empty level down, electrons can drift into it. HSE06 took one point of that mesh, plus r²SCAN's change from there to the whole mesh. Charges are Bader's, from critic2, and count the hole's own. They're only a rough guide to a shift, since a hole makes its atom's basin swell, and the border between two atoms of one element moves easily. So a species' gain of Bader electrons overstates what the hole draws from the slab, most of all where its atom is bonded to the surface. A bond here is a distance within about 0.4 Å of the sum of two covalent radii.", "scale": "The calculation gives only differences, so each functional is made to match one measured line of each element, which no shift depends on: O 1s at 539.9 eV in H2O gas (as given by Ozaki et al., 2016); C 1s at 290.84 eV in CH4 gas (as given by Wang and Chong, 2025); In 3d5/2 at 443.9 eV from the Fermi level in indium (as given by the X-Ray Data Booklet), with HSE06 made to match r²SCAN on InMe3 gas instead; P 2p3/2 at 137.04 eV in PH3 gas (our estimate from the 136.87 eV of Perry et al., 1974, on a later calibration). ", "known_errors": "Our lab check was on bare and ended faces of Si, Ge, diamond and SiC, small organic molecules on Si and Ge, and bare III–V faces. r²SCAN missed 31 measured shifts between two lines of one element in one sample by 0.12 eV on average, or 25% of their mean size (HSE06 by 0.12 eV and PBEsol by 0.14 eV), and by 0.6 at most, and had the right sign in 24 of the 25 of 0.2 eV or more. It missed 6 distances between lines of unlike elements by 0.17 eV on average, or 0.06% (HSE06 by 0.16 eV and PBEsol by 0.24 eV), and by 0.3 at most. In a change of those from one species or surface to another it missed by 0.23 eV, or 25% of the changes' mean size. That met our own marks. It had no case like this one, with such a species on this sort of substrate, so these values' errors may be larger. The scale of In is set in a metallic crystal, and carries over to other materials less well. On such scales r²SCAN's binding energies of gases were off from measurements by -0.1 to +0.1 eV for Sn, -1.2 to -0.3 eV for Ti, -1.1 to -0.3 eV for Cr, +0.3 to +0.4 eV for Fe and +0.2 to +0.9 eV for Co (at most 0.3%), and no other element was tested. A distance between such a line and another element's has that error too, and shifts between like compounds should be surer. On the molecules by which we chose the PAW files, r²SCAN's shifts differed on average from those of all-electron PySCF, whose whole core relaxes, by 0.03 eV for O (2%; 8 molecules; 0.05 eV in the final-state part alone), 0.05 eV for C (1%; 10 molecules; 0.03 eV in the final-state part alone), 0.04 eV for In (2%; 3 molecules; 0.08 eV in the final-state part alone) and 0.25 eV for P (7%; 6 molecules; 0.10 eV in the final-state part alone). In tests on a few insulators and semiconductors, a line moved by 0.03 eV on average and 0.16 at most with the holes twice as far apart, at the same coverage (21 holes, in PBEsol); by 0.03 eV on average and 0.10 at most with a thicker slab (9 holes, in PBEsol); by 0.01 eV on average and 0.08 at most with a finer k-mesh (15 holes, in PBEsol); by 0.03 eV on average and 0.13 at most with a cutoff of 600 eV and exact projectors (9 holes, in r²SCAN). Between our thin slabs of one compound, the distance of the substrate's own lines from each other varies by up to about 0.4 eV (0.7 in SrTiO₃). No shift of a surface species from a free molecule was checked against measurements, and such a one also has the error of the face's vacuum level. The lines are for this coverage, and include the field of the species in the other cells. In three PBEsol tests outside metals, a quarter of the coverage moved a line by 0.14 to 0.37 eV, or 14 to 27% of the species' change to the vacuum level. A line also depends on its structure: bonds 0.02 Å shorter moved one molecule's Hf 4f by 0.22 eV.", "substrate": {"about": "Its own lines are of a hole on one atom near the clean slab's middle, which is only 4 Å under its outermost atoms, moved by their initial-state shifts to the mean of that element's atoms there.", "binding_energy_eV": {"In 3d5/2": {"r²SCAN": 449.21, "HSE06": 449.18, "PBEsol": 449.12}, "P 2p3/2": {"r²SCAN": 133.32, "HSE06": 133.34, "PBEsol": 133.51}}, "electronic_permittivity_in_the_slab's_middle_in_r²SCAN": 9.9, "change_of_the_vacuum_level_from_the_clean_face's_in_r²SCAN_eV": -0.31}, "lines": [{"line": "O 1s", "atom": "O1", "which_is": "O in HCOOH, bonded to C, and to In of the surface", "atoms_like_it_with_itself": 1, "bond_lengths_ang": {"C": [1.23], "surface In": [2.29]}, "height_over_the_clean_face's_outermost_heavy_atom_ang": 1.1, "doubt": "Its energy was slow to settle, probably as electrons drifted into a level that the hole pulls down. So every functional's value may include some or all of that transfer, and a measured line may be split, or lie higher. ", "binding_energy_eV": {"r²SCAN": 537.66, "HSE06": 537.67, "PBEsol": 537.64}, "shifts": [{"from": "free HCOOH's O bonded to C", "eV": {"r²SCAN": -1.22, "HSE06": -1.2, "PBEsol": -1.32}, "initial-state_part_in_r²SCAN_eV": 1.31, "final-state_part_in_r²SCAN_eV": -2.53}], "in_r²SCAN": {"bader_charge_without_and_with_the_hole_e": [-1.24, -0.73], "species'_gain_of_bader_electrons_with_the_hole": 0.32, "correction_for_the_hole's_images_already_included_eV": 2.18}}, {"line": "C 1s", "atom": "C2", "which_is": "C in HCOOH, bonded to H and 2 O", "atoms_like_it_with_itself": 1, "bond_lengths_ang": {"H": [1.1], "O": [1.23, 1.3]}, "height_over_the_clean_face's_outermost_heavy_atom_ang": 2.0, "doubt": "Its energy was slow to settle, probably as electrons drifted into a level that the hole pulls down. So every functional's value may include some or all of that transfer, and a measured line may be split, or lie higher. ", "binding_energy_eV": {"r²SCAN": 293.54, "HSE06": 293.98, "PBEsol": 293.24}, "shifts": [{"from": "free HCOOH's C bonded to H and 2 O", "eV": {"r²SCAN": -2.18, "HSE06": -1.94, "PBEsol": -2.35}, "initial-state_part_in_r²SCAN_eV": 1.19, "final-state_part_in_r²SCAN_eV": -3.37}], "in_r²SCAN": {"bader_charge_without_and_with_the_hole_e": [1.63, 0.47], "species'_gain_of_bader_electrons_with_the_hole": 0.65, "correction_for_the_hole's_images_already_included_eV": 2.06}}, {"line": "O 1s", "atom": "O3", "which_is": "O in HCOOH, bonded to H and C", "atoms_like_it_with_itself": 1, "bond_lengths_ang": {"H": [1.02], "C": [1.3]}, "height_over_the_clean_face's_outermost_heavy_atom_ang": 2.3, "doubt": "Its energy was slow to settle, probably as electrons drifted into a level that the hole pulls down. So every functional's value may include some or all of that transfer, and a measured line may be split, or lie higher. ", "binding_energy_eV": {"r²SCAN": 538.84, "HSE06": 538.86, "PBEsol": 538.76}, "shifts": [{"from": "free HCOOH's O bonded to H and C", "eV": {"r²SCAN": -1.92, "HSE06": -1.89, "PBEsol": -2.01}, "initial-state_part_in_r²SCAN_eV": 0.63, "final-state_part_in_r²SCAN_eV": -2.55}], "in_r²SCAN": {"bader_charge_without_and_with_the_hole_e": [-1.21, -0.73], "species'_gain_of_bader_electrons_with_the_hole": 0.36, "correction_for_the_hole's_images_already_included_eV": 2.29}}, {"line": "In 3d5/2", "atom": "In4", "which_is": "surface In bonded to 3 P, and to O of the species", "atoms_like_it_with_itself": 1, "bond_lengths_ang": {"P": [2.53, 2.53, 2.54], "species O": [2.29]}, "height_over_the_clean_face's_outermost_heavy_atom_ang": -0.5, "binding_energy_eV": {"r²SCAN": 449.35, "HSE06": 449.32, "PBEsol": 449.25}, "shifts": [{"from": "the substrate's own line", "eV": {"r²SCAN": 0.14, "HSE06": 0.14, "PBEsol": 0.13}, "initial-state_part_in_r²SCAN_eV": -0.13, "final-state_part_in_r²SCAN_eV": 0.27}], "in_r²SCAN": {"bader_charge_without_and_with_the_hole_e": [1.02, 1.19], "correction_for_the_hole's_images_already_included_eV": 1.98}}], "agreement_of_the_functionals": {"shifts_whose_sign_they_agree_on": 4, "shifts_whose_sign_they_disagree_on": 0, "their_mean_span": "0.17 eV, or 12% of the shifts' mean size"}, "clean_face's_top_atoms'_binding_energies_in_r²SCAN_eV": ["In bonded to 3 P, 0.7 Å deep: 449.51"], "structure": {"about": "In Å, with z along the outward normal. The atoms with lines are numbered, and the rest of the species and the slab's nearest atoms follow.", "cell_ang": [[12.486, 0.0, 0.0], [0.0, 11.772, 0.0], [0.0, 0.0, 22.0]], "atoms": ["O1 0.00 0.00 0.00", "C2 0.76 0.01 0.96", "O3 1.57 -0.96 1.26", "In4 -0.36 1.62 -1.58", "H 1.56 -1.66 0.53", "H 0.82 0.85 1.67", "P 1.72 -3.01 -1.14", "P -0.37 -0.15 -3.40", "P -2.44 2.96 -1.05", "P 1.72 2.97 -1.08"]}, "run_times": ["the ground state of a slab in VASP, in PBEsol and then r²SCAN, with its answer to a field (65 atoms): 1,223 s on 16 vCPUs (AMD EPYC).", "the ground state of a slab in VASP, in PBEsol and then r²SCAN and then HSE06 (65 atoms): 1,165 s on 16 vCPUs (AMD EPYC).", "a core hole of a slab in VASP, in PBEsol and then r²SCAN, 4 runs (65 atoms): 468 to 659 s each on 16 vCPUs (AMD EPYC).", "a core hole of a slab in VASP, in PBEsol and then r²SCAN and then HSE06, 4 runs (65 atoms): 970 to 1,524 s each on 16 vCPUs (AMD EPYC, Intel Xeon)."]}